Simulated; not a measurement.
{"series": "NH₃ splitting across the bonds of amorphous As₂Se₃", "what_changes": "the bond", "about": "These values are gathered from the members' own records, and the series may have further members that aren't given here. A pair of members is compared in the methods that have both. The methods disagree on it if two put it in opposite orders, each by more than any stated margin, and it's otherwise too close to tell if one is within that margin. Signs are counted likewise. A percentage is null where the mean size is within the margin. Agreement between methods doesn't show that they're right.", "quantities": [{"quantity": "the lowest top over the free gas, in eV", "methods_and_checks": ["Plane-wave PAW DFT in VASP 6.6.1, at Γ, in periodic amorphous cells with no surface, which a learned potential quenched or annealed and DFT relaxed. The learned potential PET-MAD searched the bonds, and r²SCAN+rVV10 repeated a few. The other methods are single points at its structures. A molecule H–Y splits across a bond M–X, to give M–Y and X–H. It reacts, with no second one to help it, and energies have no zero-point term. A top is a path's highest saddle, and its barrier counts from the lowest minimum found before it, inside the film. A lowest value is among the few bonds that DFT repeated, and a typical one is a mean over about three near the potential's median. Energies over the free gas include the strain of making room in a cell of fixed volume, which a surface would spare, and which can outweigh the bonds' own energies in a dense film or for a large molecule. At a metal, Y usually ends among several cations, of which M is only one and needn't be the nearest, so a film's different bonds can give much the same products. In a silicate X may have no second Si, so that the reaction there cuts no bridge between two Si. These reactions missed our thin check against measurements: the lowest energies of reaction were about 1.1 eV (530%) too low, the measured ones lay between our lowest and typical ones, and one of three orders was wrong. In small molecules all four functionals put such tops about 0.2 eV (15%) under CCSD(T)'s, so their agreement doesn't bound the error. A typical value is also unsure by about 0.2 eV (11 to 27%), from the choice of bonds. In films with a metal, a harder search moved values by up to 0.4 eV (about half their size), and a large molecule's typical ones by far more."], "members": [{"member": "As–As", "note": "With the gas taken from the path's start, the film relaxes to a form 0.56 eV over its first, so energies over the bare film may be too high by as much, and the barrier off by as much.", "r²SCAN+rVV10": 1.14, "r²SCAN": 1.4, "rev-vdW-DF2": 1.04, "PBE0-D3(BJ)": 1.16}, {"member": "As–Se", "r²SCAN+rVV10": 0.69, "r²SCAN": 0.94, "rev-vdW-DF2": 0.82, "PBE0-D3(BJ)": 0.61}, {"member": "Se–Se", "note": "The path's stretches weren't all joined by saddles' own descents, so it may have a further hump. The path's own end is only 0.14 eV under its top, so the way on to the products' lowest form may pass higher. ", "r²SCAN+rVV10": 1.32, "r²SCAN": 1.57, "rev-vdW-DF2": 1.32, "PBE0-D3(BJ)": 1.28}], "agreement": {"margin": 0.1, "all methods": {"on_each_member's_sign": {"agree": 3, "disagree": 0}, "on_each_pair's_order": {"agree": 3, "disagree": 0}}, "r²SCAN against r²SCAN+rVV10": {"on_each_member's_sign": {"agree": 3, "disagree": 0}, "on_each_pair's_order": {"agree": 3, "disagree": 0}, "mean_difference": 0.253, "mean_absolute_difference_as_percent_of_the_mean_size": 24.1, "mean_absolute_difference_in_changes_between_members_as_percent_of_their_mean_size": 1.6}, "rev-vdW-DF2 against r²SCAN+rVV10": {"on_each_member's_sign": {"agree": 3, "disagree": 0}, "on_each_pair's_order": {"agree": 3, "disagree": 0}, "mean_difference": 0.01, "mean_absolute_difference_as_percent_of_the_mean_size": 7.3, "mean_absolute_difference_in_changes_between_members_as_percent_of_their_mean_size": 36.5}, "PBE0-D3(BJ) against r²SCAN+rVV10": {"on_each_member's_sign": {"agree": 3, "disagree": 0}, "on_each_pair's_order": {"agree": 3, "disagree": 0}, "mean_difference": -0.0333, "mean_absolute_difference_as_percent_of_the_mean_size": 4.4, "mean_absolute_difference_in_changes_between_members_as_percent_of_their_mean_size": 15.9}}}, {"quantity": "the barrier at the bond with the lowest top, in eV", "methods_and_checks": ["Plane-wave PAW DFT in VASP 6.6.1, at Γ, in periodic amorphous cells with no surface, which a learned potential quenched or annealed and DFT relaxed. The learned potential PET-MAD searched the bonds, and r²SCAN+rVV10 repeated a few. The other methods are single points at its structures. A molecule H–Y splits across a bond M–X, to give M–Y and X–H. It reacts, with no second one to help it, and energies have no zero-point term. A top is a path's highest saddle, and its barrier counts from the lowest minimum found before it, inside the film. A lowest value is among the few bonds that DFT repeated, and a typical one is a mean over about three near the potential's median. Energies over the free gas include the strain of making room in a cell of fixed volume, which a surface would spare, and which can outweigh the bonds' own energies in a dense film or for a large molecule. At a metal, Y usually ends among several cations, of which M is only one and needn't be the nearest, so a film's different bonds can give much the same products. In a silicate X may have no second Si, so that the reaction there cuts no bridge between two Si. These reactions missed our thin check against measurements: the lowest energies of reaction were about 1.1 eV (530%) too low, the measured ones lay between our lowest and typical ones, and one of three orders was wrong. In small molecules all four functionals put such tops about 0.2 eV (15%) under CCSD(T)'s, so their agreement doesn't bound the error. A typical value is also unsure by about 0.2 eV (11 to 27%), from the choice of bonds. In films with a metal, a harder search moved values by up to 0.4 eV (about half their size), and a large molecule's typical ones by far more."], "members": [{"member": "As–As", "note": "With the gas taken from the path's start, the film relaxes to a form 0.56 eV over its first, so energies over the bare film may be too high by as much, and the barrier off by as much.", "r²SCAN+rVV10": 0.88, "r²SCAN": 0.87, "rev-vdW-DF2": 0.85, "PBE0-D3(BJ)": 0.92}, {"member": "As–Se", "r²SCAN+rVV10": 1.08, "r²SCAN": 1.08, "rev-vdW-DF2": 1.2, "PBE0-D3(BJ)": 1.04}, {"member": "Se–Se", "note": "The path's stretches weren't all joined by saddles' own descents, so it may have a further hump. The path's own end is only 0.14 eV under its top, so the way on to the products' lowest form may pass higher. ", "r²SCAN+rVV10": 1.67, "r²SCAN": 1.66, "rev-vdW-DF2": 1.66, "PBE0-D3(BJ)": 1.67}], "agreement": {"margin": 0.1, "all methods": {"on_each_member's_sign": {"agree": 3, "disagree": 0}, "on_each_pair's_order": {"agree": 3, "disagree": 0}}, "r²SCAN against r²SCAN+rVV10": {"on_each_member's_sign": {"agree": 3, "disagree": 0}, "on_each_pair's_order": {"agree": 3, "disagree": 0}, "mean_difference": -0.00667, "mean_absolute_difference_as_percent_of_the_mean_size": 0.6, "mean_absolute_difference_in_changes_between_members_as_percent_of_their_mean_size": 1.3}, "rev-vdW-DF2 against r²SCAN+rVV10": {"on_each_member's_sign": {"agree": 3, "disagree": 0}, "on_each_pair's_order": {"agree": 3, "disagree": 0}, "mean_difference": 0.0267, "mean_absolute_difference_as_percent_of_the_mean_size": 4.4, "mean_absolute_difference_in_changes_between_members_as_percent_of_their_mean_size": 19.0}, "PBE0-D3(BJ) against r²SCAN+rVV10": {"on_each_member's_sign": {"agree": 3, "disagree": 0}, "on_each_pair's_order": {"agree": 3, "disagree": 0}, "mean_difference": 0.0, "mean_absolute_difference_as_percent_of_the_mean_size": 2.2, "mean_absolute_difference_in_changes_between_members_as_percent_of_their_mean_size": 10.1}}}, {"quantity": "the lowest energy of reaction, in eV", "methods_and_checks": ["Plane-wave PAW DFT in VASP 6.6.1, at Γ, in periodic amorphous cells with no surface, which a learned potential quenched or annealed and DFT relaxed. The learned potential PET-MAD searched the bonds, and r²SCAN+rVV10 repeated a few. The other methods are single points at its structures. A molecule H–Y splits across a bond M–X, to give M–Y and X–H. It reacts, with no second one to help it, and energies have no zero-point term. A top is a path's highest saddle, and its barrier counts from the lowest minimum found before it, inside the film. A lowest value is among the few bonds that DFT repeated, and a typical one is a mean over about three near the potential's median. Energies over the free gas include the strain of making room in a cell of fixed volume, which a surface would spare, and which can outweigh the bonds' own energies in a dense film or for a large molecule. At a metal, Y usually ends among several cations, of which M is only one and needn't be the nearest, so a film's different bonds can give much the same products. In a silicate X may have no second Si, so that the reaction there cuts no bridge between two Si. These reactions missed our thin check against measurements: the lowest energies of reaction were about 1.1 eV (530%) too low, the measured ones lay between our lowest and typical ones, and one of three orders was wrong. In small molecules all four functionals put such tops about 0.2 eV (15%) under CCSD(T)'s, so their agreement doesn't bound the error. A typical value is also unsure by about 0.2 eV (11 to 27%), from the choice of bonds. In films with a metal, a harder search moved values by up to 0.4 eV (about half their size), and a large molecule's typical ones by far more."], "members": [{"member": "As–As", "r²SCAN+rVV10": 0.49, "r²SCAN": 0.74, "rev-vdW-DF2": 0.52, "PBE0-D3(BJ)": 0.43}, {"member": "As–Se", "r²SCAN+rVV10": 0.4, "r²SCAN": 0.66, "rev-vdW-DF2": 0.47, "PBE0-D3(BJ)": 0.29}, {"member": "Se–Se", "r²SCAN+rVV10": 0.93, "r²SCAN": 1.2, "rev-vdW-DF2": 1.0, "PBE0-D3(BJ)": 0.87}], "agreement": {"margin": 0.1, "all methods": {"on_each_member's_sign": {"agree": 3, "disagree": 0}, "on_each_pair's_order": {"agree": 2, "disagree": 0, "too_close_to_tell": 1}}, "r²SCAN against r²SCAN+rVV10": {"on_each_member's_sign": {"agree": 3, "disagree": 0}, "on_each_pair's_order": {"agree": 2, "disagree": 0, "too_close_to_tell": 1}, "mean_difference": 0.26, "mean_absolute_difference_as_percent_of_the_mean_size": 42.9, "mean_absolute_difference_in_changes_between_members_as_percent_of_their_mean_size": 3.8}, "rev-vdW-DF2 against r²SCAN+rVV10": {"on_each_member's_sign": {"agree": 3, "disagree": 0}, "on_each_pair's_order": {"agree": 2, "disagree": 0, "too_close_to_tell": 1}, "mean_difference": 0.0567, "mean_absolute_difference_as_percent_of_the_mean_size": 9.3, "mean_absolute_difference_in_changes_between_members_as_percent_of_their_mean_size": 7.5}, "PBE0-D3(BJ) against r²SCAN+rVV10": {"on_each_member's_sign": {"agree": 3, "disagree": 0}, "on_each_pair's_order": {"agree": 2, "disagree": 0, "too_close_to_tell": 1}, "mean_difference": -0.0767, "mean_absolute_difference_as_percent_of_the_mean_size": 12.6, "mean_absolute_difference_in_changes_between_members_as_percent_of_their_mean_size": 9.4}}}, {"quantity": "a typical top over the free gas, in eV", "methods_and_checks": ["Plane-wave PAW DFT in VASP 6.6.1, at Γ, in periodic amorphous cells with no surface, which a learned potential quenched or annealed and DFT relaxed. The learned potential PET-MAD searched the bonds, and r²SCAN+rVV10 repeated a few. The other methods are single points at its structures. A molecule H–Y splits across a bond M–X, to give M–Y and X–H. It reacts, with no second one to help it, and energies have no zero-point term. A top is a path's highest saddle, and its barrier counts from the lowest minimum found before it, inside the film. A lowest value is among the few bonds that DFT repeated, and a typical one is a mean over about three near the potential's median. Energies over the free gas include the strain of making room in a cell of fixed volume, which a surface would spare, and which can outweigh the bonds' own energies in a dense film or for a large molecule. At a metal, Y usually ends among several cations, of which M is only one and needn't be the nearest, so a film's different bonds can give much the same products. In a silicate X may have no second Si, so that the reaction there cuts no bridge between two Si. These reactions missed our thin check against measurements: the lowest energies of reaction were about 1.1 eV (530%) too low, the measured ones lay between our lowest and typical ones, and one of three orders was wrong. In small molecules all four functionals put such tops about 0.2 eV (15%) under CCSD(T)'s, so their agreement doesn't bound the error. A typical value is also unsure by about 0.2 eV (11 to 27%), from the choice of bonds. In films with a metal, a harder search moved values by up to 0.4 eV (about half their size), and a large molecule's typical ones by far more."], "members": [{"member": "As–As", "note": "It's over 3 bonds. The potential found a path of this reaction's own at only 14 of 32 random bonds. M and X stay bonded at 1 of them. A doubt at one of them: With the gas taken from the path's start, the film relaxes to a form 0.24 eV over its first, so energies over the bare film may be too high by as much, and the barrier off by as much.", "r²SCAN+rVV10": 2.03, "r²SCAN": 2.29, "rev-vdW-DF2": 1.92, "PBE0-D3(BJ)": 1.99}, {"member": "As–Se", "note": "It's over 3 bonds. M and X stay bonded at 1 of them. A doubt at one of them: The path's stretches weren't all joined by saddles' own descents, so it may have a further hump. The path's own end is only 0.01 eV under its top, so the way on to the products' lowest form may pass higher.", "r²SCAN+rVV10": 1.37, "r²SCAN": 1.62, "rev-vdW-DF2": 1.34, "PBE0-D3(BJ)": 1.35}, {"member": "Se–Se", "note": "It's over 2 bonds. The potential found a path of this reaction's own at only 8 of 32 random bonds. A doubt at one of them: The path's stretches weren't all joined by saddles' own descents, so it may have a further hump. A doubt at one of them: The path's stretches weren't all joined by saddles' own descents, so it may have a further hump. The path's own end is only 0.14 eV under its top, so the way on to the products' lowest form may pass higher. ", "r²SCAN+rVV10": 1.97, "r²SCAN": 2.23, "rev-vdW-DF2": 1.87, "PBE0-D3(BJ)": 2.03}], "agreement": {"margin": 0.1, "all methods": {"on_each_member's_sign": {"agree": 3, "disagree": 0}, "on_each_pair's_order": {"agree": 2, "disagree": 0, "too_close_to_tell": 1}}, "r²SCAN against r²SCAN+rVV10": {"on_each_member's_sign": {"agree": 3, "disagree": 0}, "on_each_pair's_order": {"agree": 2, "disagree": 0, "too_close_to_tell": 1}, "mean_difference": 0.257, "mean_absolute_difference_as_percent_of_the_mean_size": 14.3, "mean_absolute_difference_in_changes_between_members_as_percent_of_their_mean_size": 1.5}, "rev-vdW-DF2 against r²SCAN+rVV10": {"on_each_member's_sign": {"agree": 3, "disagree": 0}, "on_each_pair's_order": {"agree": 2, "disagree": 0, "too_close_to_tell": 1}, "mean_difference": -0.08, "mean_absolute_difference_as_percent_of_the_mean_size": 4.5, "mean_absolute_difference_in_changes_between_members_as_percent_of_their_mean_size": 12.1}, "PBE0-D3(BJ) against r²SCAN+rVV10": {"on_each_member's_sign": {"agree": 3, "disagree": 0}, "on_each_pair's_order": {"agree": 2, "disagree": 0, "too_close_to_tell": 1}, "mean_difference": 0.0, "mean_absolute_difference_as_percent_of_the_mean_size": 2.2, "mean_absolute_difference_in_changes_between_members_as_percent_of_their_mean_size": 15.2}}}, {"quantity": "a typical barrier, in eV", "methods_and_checks": ["Plane-wave PAW DFT in VASP 6.6.1, at Γ, in periodic amorphous cells with no surface, which a learned potential quenched or annealed and DFT relaxed. The learned potential PET-MAD searched the bonds, and r²SCAN+rVV10 repeated a few. The other methods are single points at its structures. A molecule H–Y splits across a bond M–X, to give M–Y and X–H. It reacts, with no second one to help it, and energies have no zero-point term. A top is a path's highest saddle, and its barrier counts from the lowest minimum found before it, inside the film. A lowest value is among the few bonds that DFT repeated, and a typical one is a mean over about three near the potential's median. Energies over the free gas include the strain of making room in a cell of fixed volume, which a surface would spare, and which can outweigh the bonds' own energies in a dense film or for a large molecule. At a metal, Y usually ends among several cations, of which M is only one and needn't be the nearest, so a film's different bonds can give much the same products. In a silicate X may have no second Si, so that the reaction there cuts no bridge between two Si. These reactions missed our thin check against measurements: the lowest energies of reaction were about 1.1 eV (530%) too low, the measured ones lay between our lowest and typical ones, and one of three orders was wrong. In small molecules all four functionals put such tops about 0.2 eV (15%) under CCSD(T)'s, so their agreement doesn't bound the error. A typical value is also unsure by about 0.2 eV (11 to 27%), from the choice of bonds. In films with a metal, a harder search moved values by up to 0.4 eV (about half their size), and a large molecule's typical ones by far more."], "members": [{"member": "As–As", "note": "It's over 3 bonds. The potential found a path of this reaction's own at only 14 of 32 random bonds. M and X stay bonded at 1 of them. A doubt at one of them: With the gas taken from the path's start, the film relaxes to a form 0.24 eV over its first, so energies over the bare film may be too high by as much, and the barrier off by as much.", "r²SCAN+rVV10": 2.26, "r²SCAN": 2.26, "rev-vdW-DF2": 2.13, "PBE0-D3(BJ)": 2.32}, {"member": "As–Se", "note": "It's over 3 bonds. M and X stay bonded at 1 of them. A doubt at one of them: The path's stretches weren't all joined by saddles' own descents, so it may have a further hump. The path's own end is only 0.01 eV under its top, so the way on to the products' lowest form may pass higher.", "r²SCAN+rVV10": 1.42, "r²SCAN": 1.42, "rev-vdW-DF2": 1.36, "PBE0-D3(BJ)": 1.49}, {"member": "Se–Se", "note": "It's over 2 bonds. The potential found a path of this reaction's own at only 8 of 32 random bonds. A doubt at one of them: The path's stretches weren't all joined by saddles' own descents, so it may have a further hump. A doubt at one of them: The path's stretches weren't all joined by saddles' own descents, so it may have a further hump. The path's own end is only 0.14 eV under its top, so the way on to the products' lowest form may pass higher. ", "r²SCAN+rVV10": 2.22, "r²SCAN": 2.22, "rev-vdW-DF2": 2.09, "PBE0-D3(BJ)": 2.32}], "agreement": {"margin": 0.1, "all methods": {"on_each_member's_sign": {"agree": 3, "disagree": 0}, "on_each_pair's_order": {"agree": 2, "disagree": 0, "too_close_to_tell": 1}}, "r²SCAN against r²SCAN+rVV10": {"on_each_member's_sign": {"agree": 3, "disagree": 0}, "on_each_pair's_order": {"agree": 2, "disagree": 0, "too_close_to_tell": 1}, "mean_difference": 0.0, "mean_absolute_difference_as_percent_of_the_mean_size": 0.0, "mean_absolute_difference_in_changes_between_members_as_percent_of_their_mean_size": 0.0}, "rev-vdW-DF2 against r²SCAN+rVV10": {"on_each_member's_sign": {"agree": 3, "disagree": 0}, "on_each_pair's_order": {"agree": 2, "disagree": 0, "too_close_to_tell": 1}, "mean_difference": -0.107, "mean_absolute_difference_as_percent_of_the_mean_size": 5.4, "mean_absolute_difference_in_changes_between_members_as_percent_of_their_mean_size": 8.3}, "PBE0-D3(BJ) against r²SCAN+rVV10": {"on_each_member's_sign": {"agree": 3, "disagree": 0}, "on_each_pair's_order": {"agree": 2, "disagree": 0, "too_close_to_tell": 1}, "mean_difference": 0.0767, "mean_absolute_difference_as_percent_of_the_mean_size": 3.9, "mean_absolute_difference_in_changes_between_members_as_percent_of_their_mean_size": 4.8}}}, {"quantity": "a typical energy of reaction, in eV", "methods_and_checks": ["Plane-wave PAW DFT in VASP 6.6.1, at Γ, in periodic amorphous cells with no surface, which a learned potential quenched or annealed and DFT relaxed. The learned potential PET-MAD searched the bonds, and r²SCAN+rVV10 repeated a few. The other methods are single points at its structures. A molecule H–Y splits across a bond M–X, to give M–Y and X–H. It reacts, with no second one to help it, and energies have no zero-point term. A top is a path's highest saddle, and its barrier counts from the lowest minimum found before it, inside the film. A lowest value is among the few bonds that DFT repeated, and a typical one is a mean over about three near the potential's median. Energies over the free gas include the strain of making room in a cell of fixed volume, which a surface would spare, and which can outweigh the bonds' own energies in a dense film or for a large molecule. At a metal, Y usually ends among several cations, of which M is only one and needn't be the nearest, so a film's different bonds can give much the same products. In a silicate X may have no second Si, so that the reaction there cuts no bridge between two Si. These reactions missed our thin check against measurements: the lowest energies of reaction were about 1.1 eV (530%) too low, the measured ones lay between our lowest and typical ones, and one of three orders was wrong. In small molecules all four functionals put such tops about 0.2 eV (15%) under CCSD(T)'s, so their agreement doesn't bound the error. A typical value is also unsure by about 0.2 eV (11 to 27%), from the choice of bonds. In films with a metal, a harder search moved values by up to 0.4 eV (about half their size), and a large molecule's typical ones by far more."], "members": [{"member": "As–As", "note": "It's over 3 bonds. The potential found a path of this reaction's own at only 14 of 32 random bonds. M and X stay bonded at 1 of them. A doubt at one of them: With the gas taken from the path's start, the film relaxes to a form 0.24 eV over its first, so energies over the bare film may be too high by as much, and the barrier off by as much.", "r²SCAN+rVV10": 0.85, "r²SCAN": 1.1, "rev-vdW-DF2": 0.87, "PBE0-D3(BJ)": 0.74}, {"member": "As–Se", "note": "It's over 3 bonds. M and X stay bonded at 1 of them.", "r²SCAN+rVV10": 1.17, "r²SCAN": 1.42, "rev-vdW-DF2": 1.16, "PBE0-D3(BJ)": 1.12}, {"member": "Se–Se", "note": "It's over 2 bonds. The potential found a path of this reaction's own at only 8 of 32 random bonds.", "r²SCAN+rVV10": 0.97, "r²SCAN": 1.24, "rev-vdW-DF2": 0.89, "PBE0-D3(BJ)": 0.91}], "agreement": {"margin": 0.1, "all methods": {"on_each_member's_sign": {"agree": 3, "disagree": 0}, "on_each_pair's_order": {"agree": 2, "disagree": 0, "too_close_to_tell": 1}}, "r²SCAN against r²SCAN+rVV10": {"on_each_member's_sign": {"agree": 3, "disagree": 0}, "on_each_pair's_order": {"agree": 3, "disagree": 0}, "mean_difference": 0.257, "mean_absolute_difference_as_percent_of_the_mean_size": 25.8, "mean_absolute_difference_in_changes_between_members_as_percent_of_their_mean_size": 6.3}, "rev-vdW-DF2 against r²SCAN+rVV10": {"on_each_member's_sign": {"agree": 3, "disagree": 0}, "on_each_pair's_order": {"agree": 2, "disagree": 0, "too_close_to_tell": 1}, "mean_difference": -0.0233, "mean_absolute_difference_as_percent_of_the_mean_size": 3.7, "mean_absolute_difference_in_changes_between_members_as_percent_of_their_mean_size": 31.2}, "PBE0-D3(BJ) against r²SCAN+rVV10": {"on_each_member's_sign": {"agree": 3, "disagree": 0}, "on_each_pair's_order": {"agree": 3, "disagree": 0}, "mean_difference": -0.0733, "mean_absolute_difference_as_percent_of_the_mean_size": 7.4, "mean_absolute_difference_in_changes_between_members_as_percent_of_their_mean_size": 18.8}}}]}